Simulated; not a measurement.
{"material": "amorphous Ti₀.₆Ga₀.₄O₁.₃₁N₀.₃₃ on 4H-SiC", "family": "amorphous insulators on GaN and silicon carbide", "design": {"channel": "4H-SiC", "host": "Ti", "guest": "Ga", "share": 0.4, "nitrogen": 0.2}, "what": "one periodic stack of amorphous Ti₀.₆Ga₀.₄O₁.₃₁N₀.₃₃ and 4H-SiC(0001), with two interfaces", "formula": "Ga16Ti24C120H24N16O60Si120", "method": "Quenched from the melt with the learned potential PET-MAD, and partly relaxed in r²SCAN with the channel's inner planes held. The barriers use this stack's line-up, HSE06 edges for the channel, and dielectric-dependent PBE0 edges for the vibrating glass. The channel is two mirrored halves, whose backs are capped with hydrogen and face each other across a gap.", "check_against_measurements": {"summary": "Barriers for holes were compared with 18 photoemission values from three groups, mostly of simple oxides on GaN. A change of insulator within one group's values was 0.63 eV off, against 1.03 eV for predicting no change, but among the metal oxides alone it was hardly better than predicting no change. Barriers for electrons failed the same check (1.6 eV off, no better than no change), and oxynitrides, the interface's own dipole and the other properties are unchecked.", "properties": {"barrier for holes": {"bar": "missed, with an error in a change of 0.63 eV, where 0.5 was allowed and predicting no change gives 1.03", "least_change_taken_as_resolved": "0.65 eV"}}, "failed": {"barrier for electrons": "an error in a change of 1.63 eV, against a bar of 0.50 and 1.60 for predicting no change"}}, "known_limit": "Against 12 measured cases on GaN and SiC, ten of this method's conduction edges were within about 0.8 eV, as often high as low. MgO's was about 3 eV too low, and that of an oxide of Al and Ti 1.5 eV too high. So a change in the barrier for electrons between insulators was no better than predicting none.", "caveats": ["By our own rule, a cell is partly crystallised if its cations' strongest Bragg peak is over half a perfect crystal's. Glassy ones have 0.15 to 0.4 of it, and some lie between.", "The hybrid's gaps of these glasses can miss those of real films by about 2 eV either way. Silica's is 9.9 eV against a measured 8.9 (Afanas'ev and Stesmans, 2000), and MgO's barriers on GaN are 2.3 eV for holes and 0.1 for electrons, against a measured 1.2 and 2.8 (Supardan and colleagues, 2019)."], "quench_ps": 14.1, "partly_crystallised": false, "strongest_bragg_peak_of_the_cations": 0.274, "barriers_ev": {"electrons": -0.314, "holes": 1.222}, "r2scan_gap_at_one_k_point_ev": 1.586, "largest_force_left_ev_angstrom": 0.105, "structure_from_learned_potential": {"lattice_angstrom": [[9.228, 5.328, 0.0], [-9.228, 5.328, 0.0], [0.0, 0.0, 44.968]], "sites_fractional": [["Si", 0.9947, 0.5026, 0.6087], ["Si", 0.1639, 0.8384, 0.6103], ["Si", 0.0043, 0.0079, 0.6095], ["Si", 0.1659, 0.3387, 0.6094], ["Si", 0.3313, 0.6759, 0.6107], ["Si", 0.3358, 0.1737, 0.6094], ["Si", 0.4976, 0.5097, 0.6107], ["Si", 0.6637, 0.8393, 0.6106], ["Si", 0.497, 0.005, 0.6079], ["Si", 0.6674, 0.339, 0.6092], ["Si", 0.8281, 0.6708, 0.6108], ["Si", 0.8327, 0.1701, 0.6081], ["C", 0.164, 0.6706, 0.5962], ["C", 0.3314, 0.005, 0.5953], ["C", 0.1689, 0.1725, 0.5953], ["C", 0.3315, 0.5075, 0.5964], ["C", 0.4987, 0.8384, 0.5953], ["C", 0.5007, 0.3413, 0.5964], ["C", 0.6635, 0.6727, 0.596], ["C", 0.8337, 0.0031, 0.5964], ["C", 0.6658, 0.171, 0.5949], ["C", 0.8304, 0.5051, 0.5951], ["C", 0.9974, 0.8374, 0.5961], ["C", 0.9987, 0.3366, 0.595], ["Si", 0.1663, 0.6674, 0.5539], ["Si", 0.3326, 0.0007, 0.5534], ["Si", 0.1672, 0.1673, 0.5534], ["Si", 0.3333, 0.5017, 0.554], ["Si", 0.4997, 0.8337, 0.5535], ["Si", 0.5002, 0.3352, 0.5538], ["Si", 0.666, 0.6678, 0.5539], ["Si", 0.8332, 0.9999, 0.5537], ["Si", 0.6666, 0.1675, 0.5531], ["Si", 0.8327, 0.5011, 0.5535], ["Si", 0.9993, 0.8337, 0.5539], ["Si", 0.9999, 0.3337, 0.5533], ["C", 0.1667, 0.5, 0.5395], ["C", 0.3333, 0.8333, 0.5395], ["C", 0.1667, 1.0, 0.5395], ["C", 0.3333, 0.3333, 0.5395], ["C", 0.5, 0.6667, 0.5395], ["C", 0.5, 0.1667, 0.5395], ["C", 0.6667, 0.5, 0.5395], ["C", 0.8333, 0.8333, 0.5395], ["C", 0.6667, 1.0, 0.5395], ["C", 0.8333, 0.3333, 0.5395], ["C", 0.0, 0.6667, 0.5395], ["C", 0.0, 0.1667, 0.5395], ["Si", 0.1667, 0.5, 0.4974], ["Si", 0.3333, 0.8333, 0.4974], ["Si", 0.1667, 1.0, 0.4974], ["Si", 0.3333, 0.3333, 0.4974], ["Si", 0.5, 0.6667, 0.4974], ["Si", 0.5, 0.1667, 0.4974], ["Si", 0.6667, 0.5, 0.4974], ["Si", 0.8333, 0.8333, 0.4974], ["Si", 0.6667, 1.0, 0.4974], ["Si", 0.8333, 0.3333, 0.4974], ["Si", 0.0, 0.6667, 0.4974], ["Si", 0.0, 0.1667, 0.4974], ["C", 0.1667, 0.6667, 0.4834], ["C", 0.3333, 0.0, 0.4834], ["C", 0.1667, 0.1667, 0.4834], ["C", 0.3333, 0.5, 0.4834], ["C", 0.5, 0.8333, 0.4834], ["C", 0.5, 0.3333, 0.4834], ["C", 0.6667, 0.6667, 0.4834], ["C", 0.8333, 0.0, 0.4834], ["C", 0.6667, 0.1667, 0.4834], ["C", 0.8333, 0.5, 0.4834], ["C", 0.0, 0.8333, 0.4834], ["C", 0.0, 0.3333, 0.4834], ["Si", 0.1667, 0.6667, 0.4414], ["Si", 0.3333, 0.0, 0.4414], ["Si", 0.1667, 0.1667, 0.4414], ["Si", 0.3333, 0.5, 0.4414], ["Si", 0.5, 0.8333, 0.4414], ["Si", 0.5, 0.3333, 0.4414], ["Si", 0.6667, 0.6667, 0.4414], ["Si", 0.8333, 0.0, 0.4414], ["Si", 0.6667, 0.1667, 0.4414], ["Si", 0.8333, 0.5, 0.4414], ["Si", 0.0, 0.8333, 0.4414], ["Si", 0.0, 0.3333, 0.4414], ["C", 1.0, 0.5, 0.4276], ["C", 0.1667, 0.8333, 0.4276], ["C", 0.0, 0.0, 0.4276], ["C", 0.1667, 0.3333, 0.4276], ["C", 0.3333, 0.6667, 0.4276], ["C", 0.3333, 0.1667, 0.4276], ["C", 0.5, 0.5, 0.4276], ["C", 0.6667, 0.8333, 0.4276], ["C", 0.5, 1.0, 0.4276], ["C", 0.6667, 0.3333, 0.4276], ["C", 0.8333, 0.6667, 0.4276], ["C", 0.8333, 0.1667, 0.4276], ["Si", 1.0, 0.5, 0.3854], ["Si", 0.1667, 0.8333, 0.3854], ["Si", 0.0, 0.0, 0.3854], ["Si", 0.1667, 0.3333, 0.3854], ["Si", 0.3333, 0.6667, 0.3854], ["Si", 0.3333, 0.1667, 0.3854], ["Si", 0.5, 0.5, 0.3854], ["Si", 0.6667, 0.8333, 0.3854], ["Si", 0.5, 1.0, 0.3854], ["Si", 0.6667, 0.3333, 0.3854], ["Si", 0.8333, 0.6667, 0.3854], ["Si", 0.8333, 0.1667, 0.3854], ["C", 0.1667, 0.6667, 0.3714], ["C", 0.3333, 0.0, 0.3714], ["C", 0.1667, 0.1667, 0.3714], ["C", 0.3333, 0.5, 0.3714], ["C", 0.5, 0.8333, 0.3714], ["C", 0.5, 0.3333, 0.3714], ["C", 0.6667, 0.6667, 0.3714], ["C", 0.8333, 0.0, 0.3714], ["C", 0.6667, 0.1667, 0.3714], ["C", 0.8333, 0.5, 0.3714], ["C", 0.0, 0.8333, 0.3714], ["C", 0.0, 0.3333, 0.3714], ["H", 0.1667, 0.6667, 0.3476], ["H", 0.3333, 0.0, 0.3476], ["H", 0.1667, 0.1667, 0.3476], ["H", 0.3333, 0.5, 0.3476], ["H", 0.5, 0.8333, 0.3476], ["H", 0.5, 0.3333, 0.3476], ["H", 0.6667, 0.6667, 0.3476], ["H", 0.8333, 0.0, 0.3476], ["H", 0.6667, 0.1667, 0.3476], ["H", 0.8333, 0.5, 0.3476], ["H", 0.0, 0.8333, 0.3476], ["H", 0.0, 0.3333, 0.3476], ["Si", 0.002, 0.5024, 0.0006], ["Si", 0.1679, 0.8344, 0.0002], ["Si", 0.0015, 0.0015, 0.9998], ["Si", 0.1677, 0.3325, 0.0003], ["Si", 0.3346, 0.6675, 1.0], ["Si", 0.3348, 0.1674, 0.9999], ["Si", 0.5013, 0.4999, 0.9998], ["Si", 0.6681, 0.837, 0.9994], ["Si", 0.5023, 0.0021, 0.9995], ["Si", 0.6692, 0.3358, 0.0004], ["Si", 0.832, 0.6681, 0.0007], ["Si", 0.8356, 0.1691, 0.0002], ["C", 0.1678, 0.668, 0.0143], ["C", 0.335, 0.0008, 0.0136], ["C", 0.1679, 0.1666, 0.0142], ["C", 0.3347, 0.5002, 0.0135], ["C", 0.5015, 0.8353, 0.0134], ["C", 0.5019, 0.3341, 0.0141], ["C", 0.6655, 0.6687, 0.0138], ["C", 0.8348, 0.0021, 0.0139], ["C", 0.6685, 0.1685, 0.0138], ["C", 0.8347, 0.5021, 0.014], ["C", 0.0006, 0.8341, 0.0137], ["C", 0.0017, 0.3352, 0.0139], ["Si", 0.1668, 0.6669, 0.0561], ["Si", 0.3337, 0.0001, 0.0558], ["Si", 0.1669, 0.1665, 0.056], ["Si", 0.3336, 0.4999, 0.0558], ["Si", 0.5004, 0.8338, 0.0557], ["Si", 0.5002, 0.3333, 0.056], ["Si", 0.6661, 0.6671, 0.0559], ["Si", 0.8336, 0.0004, 0.0559], ["Si", 0.6668, 0.1669, 0.0559], ["Si", 0.8336, 0.5004, 0.0561], ["Si", 0.0002, 0.8336, 0.0559], ["Si", 0.0003, 0.3335, 0.056], ["C", 0.1667, 0.5, 0.0699], ["C", 0.3333, 0.8333, 0.0699], ["C", 0.1667, 1.0, 0.0699], ["C", 0.3333, 0.3333, 0.0699], ["C", 0.5, 0.6667, 0.0699], ["C", 0.5, 0.1667, 0.0699], ["C", 0.6667, 0.5, 0.0699], ["C", 0.8333, 0.8333, 0.0699], ["C", 0.6667, 1.0, 0.0699], ["C", 0.8333, 0.3333, 0.0699], ["C", 0.0, 0.6667, 0.0699], ["C", 0.0, 0.1667, 0.0699], ["Si", 0.1667, 0.5, 0.112], ["Si", 0.3333, 0.8333, 0.112], ["Si", 0.1667, 1.0, 0.112], ["Si", 0.3333, 0.3333, 0.112], ["Si", 0.5, 0.6667, 0.112], ["Si", 0.5, 0.1667, 0.112], ["Si", 0.6667, 0.5, 0.112], ["Si", 0.8333, 0.8333, 0.112], ["Si", 0.6667, 1.0, 0.112], ["Si", 0.8333, 0.3333, 0.112], ["Si", 0.0, 0.6667, 0.112], ["Si", 0.0, 0.1667, 0.112], ["C", 0.1667, 0.6667, 0.126], ["C", 0.3333, 0.0, 0.126], ["C", 0.1667, 0.1667, 0.126], ["C", 0.3333, 0.5, 0.126], ["C", 0.5, 0.8333, 0.126], ["C", 0.5, 0.3333, 0.126], ["C", 0.6667, 0.6667, 0.126], ["C", 0.8333, 0.0, 0.126], ["C", 0.6667, 0.1667, 0.126], ["C", 0.8333, 0.5, 0.126], ["C", 0.0, 0.8333, 0.126], ["C", 0.0, 0.3333, 0.126], ["Si", 0.1667, 0.6667, 0.168], ["Si", 0.3333, 0.0, 0.168], ["Si", 0.1667, 0.1667, 0.168], ["Si", 0.3333, 0.5, 0.168], ["Si", 0.5, 0.8333, 0.168], ["Si", 0.5, 0.3333, 0.168], ["Si", 0.6667, 0.6667, 0.168], ["Si", 0.8333, 0.0, 0.168], ["Si", 0.6667, 0.1667, 0.168], ["Si", 0.8333, 0.5, 0.168], ["Si", 0.0, 0.8333, 0.168], ["Si", 0.0, 0.3333, 0.168], ["C", 1.0, 0.5, 0.1819], ["C", 0.1667, 0.8333, 0.1819], ["C", 0.0, 0.0, 0.1819], ["C", 0.1667, 0.3333, 0.1819], ["C", 0.3333, 0.6667, 0.1819], ["C", 0.3333, 0.1667, 0.1819], ["C", 0.5, 0.5, 0.1819], ["C", 0.6667, 0.8333, 0.1819], ["C", 0.5, 1.0, 0.1819], ["C", 0.6667, 0.3333, 0.1819], ["C", 0.8333, 0.6667, 0.1819], ["C", 0.8333, 0.1667, 0.1819], ["Si", 1.0, 0.5, 0.224], ["Si", 0.1667, 0.8333, 0.224], ["Si", 0.0, 0.0, 0.224], ["Si", 0.1667, 0.3333, 0.224], ["Si", 0.3333, 0.6667, 0.224], ["Si", 0.3333, 0.1667, 0.224], ["Si", 0.5, 0.5, 0.224], ["Si", 0.6667, 0.8333, 0.224], ["Si", 0.5, 1.0, 0.224], ["Si", 0.6667, 0.3333, 0.224], ["Si", 0.8333, 0.6667, 0.224], ["Si", 0.8333, 0.1667, 0.224], ["C", 0.1667, 0.6667, 0.238], ["C", 0.3333, 0.0, 0.238], ["C", 0.1667, 0.1667, 0.238], ["C", 0.3333, 0.5, 0.238], ["C", 0.5, 0.8333, 0.238], ["C", 0.5, 0.3333, 0.238], ["C", 0.6667, 0.6667, 0.238], ["C", 0.8333, 0.0, 0.238], ["C", 0.6667, 0.1667, 0.238], ["C", 0.8333, 0.5, 0.238], ["C", 0.0, 0.8333, 0.238], ["C", 0.0, 0.3333, 0.238], ["H", 0.1667, 0.6667, 0.2618], ["H", 0.3333, 0.0, 0.2618], ["H", 0.1667, 0.1667, 0.2618], ["H", 0.3333, 0.5, 0.2618], ["H", 0.5, 0.8333, 0.2618], ["H", 0.5, 0.3333, 0.2618], ["H", 0.6667, 0.6667, 0.2618], ["H", 0.8333, 0.0, 0.2618], ["H", 0.6667, 0.1667, 0.2618], ["H", 0.8333, 0.5, 0.2618], ["H", 0.0, 0.8333, 0.2618], ["H", 0.0, 0.3333, 0.2618], ["O", 0.3006, 0.5382, 0.6987], ["O", 0.6704, 0.3333, 0.646], ["O", 0.9345, 0.9439, 0.8611], ["Ga", 0.3328, 0.3407, 0.9406], ["N", 0.5039, 0.3506, 0.7638], ["O", 0.8133, 0.6666, 0.9644], ["O", 0.6052, 0.6597, 0.6973], ["O", 0.9925, 0.3276, 0.9175], ["Ga", 0.8442, 0.3439, 0.9374], ["O", 0.737, 0.3373, 0.7467], ["Ti", 0.4892, 0.1635, 0.9345], ["N", 0.8207, 0.9892, 0.9151], ["Ga", 0.1785, 0.673, 0.946], ["O", 0.8416, 0.1772, 0.9634], ["Ga", 0.6697, 0.5513, 0.674], ["O", 0.0056, 0.5083, 0.9636], ["Ga", 0.99, 0.6674, 0.898], ["O", 0.6788, 0.7218, 0.8607], ["O", 0.0015, 0.832, 0.9173], ["Ti", 0.2978, 0.8449, 0.6748], ["O", 0.1812, 0.7328, 0.7028], ["N", 0.5485, 0.3633, 0.6976], ["O", 0.3474, 0.949, 0.8578], ["O", 0.6721, 0.168, 0.6888], ["N", 0.1618, 0.8437, 0.6483], ["O", 0.3275, 0.6676, 0.964], ["Ti", 0.4955, 0.8911, 0.7403], ["O", 0.8526, 0.8127, 0.8051], ["N", 0.1708, 0.6588, 0.9034], ["N", 0.4887, 0.2235, 0.8155], ["O", 0.3748, 0.6898, 0.8544], ["O", 0.835, 0.5009, 0.9169], ["Ti", 0.9048, 0.7402, 0.731], ["Ga", 0.3746, 0.5909, 0.7691], ["Ga", 0.1898, 0.1954, 0.6653], ["O", 0.7127, 0.5304, 0.8205], ["O", 0.2706, 0.4122, 0.7529], ["O", 0.9032, 0.9069, 0.7542], ["Ga", 0.7954, 0.0922, 0.8159], ["O", 0.169, 0.8296, 0.9634], ["Ti", 0.8496, 0.3261, 0.6687], ["O", 0.7274, 0.6319, 0.7522], ["O", 0.8218, 0.1635, 0.6453], ["O", 0.5023, 0.4884, 0.9631], ["Ti", 0.466, 0.6613, 0.6773], ["Ti", 0.3165, 0.3607, 0.8731], ["O", 0.8266, 0.5801, 0.7064], ["Ga", 0.8877, 0.3001, 0.7589], ["Ti", 0.5085, 0.1965, 0.6766], ["Ti", 0.3233, 0.0733, 0.8355], ["O", 0.1654, 0.3297, 0.6453], ["N", 0.7659, 0.2133, 0.792], ["Ga", 0.9908, 0.8333, 0.6638], ["Ga", 0.7028, 0.7634, 0.775], ["O", 0.8531, 0.1294, 0.8583], ["N", 0.8229, 0.677, 0.6485], ["Ga", 0.1515, 0.4664, 0.8956], ["Ti", 0.8386, 0.8371, 0.9367], ["Ga", 0.6367, 0.9993, 0.6672], ["Ti", 0.0047, 0.1635, 0.9347], ["O", 0.5147, 0.0126, 0.9628], ["Ti", 0.646, 0.989, 0.9324], ["Ti", 0.8243, 0.7056, 0.8396], ["Ti", 0.1466, 0.3903, 0.7166], ["Ti", 0.0448, 0.1533, 0.849], ["N", 0.1498, 0.3551, 0.862], ["N", 0.1914, 0.2274, 0.7064], ["O", 0.1687, 0.9719, 0.8107], ["O", 0.9534, 0.681, 0.8594], ["O", 0.6778, 0.8515, 0.9627], ["O", 0.2415, 0.1705, 0.8565], ["N", 0.9916, 0.1173, 0.8093], ["O", 0.9846, 0.8996, 0.7022], ["O", 0.3446, 0.1859, 0.6466], ["Ga", 0.3508, 0.8109, 0.881], ["O", 0.6535, 0.9079, 0.8322], ["O", 0.5127, 0.3409, 0.9174], ["O", 0.0348, 0.7369, 0.7547], ["O", 0.1671, 0.3213, 0.9638], ["O", 0.6388, 0.8785, 0.7567], ["O", 0.6516, 0.8508, 0.6475], ["O", 0.4989, 0.8541, 0.6954], ["O", 0.449, 0.4678, 0.8435], ["O", 0.5266, 0.8837, 0.9034], ["O", 0.3384, 0.0237, 0.9155], ["O", 0.6712, 0.1728, 0.9206], ["Ti", 0.0309, 0.9859, 0.7903], ["O", 0.3405, 0.6992, 0.6471], ["Ti", 0.023, 0.0687, 0.7285], ["Ti", 0.1699, 0.0121, 0.9339], ["N", 0.1593, 0.1658, 0.916], ["O", 0.5007, 0.5292, 0.6474], ["O", 0.3713, 0.0319, 0.6938], ["O", 0.4919, 0.0097, 0.6447], ["O", 0.9541, 0.1871, 0.7383], ["Ti", 0.5276, 0.4207, 0.8091], ["Ga", 0.1508, 0.6683, 0.7417], ["Ga", 0.3275, 0.2765, 0.7419], ["O", 0.6992, 0.6665, 0.9161], ["O", 0.4893, 0.0439, 0.7586], ["O", 0.059, 0.4668, 0.7469], ["O", 0.9701, 0.4755, 0.6444], ["N", 0.9986, 0.9984, 0.9615], ["N", 0.521, 0.6252, 0.7957], ["Ti", 0.6735, 0.511, 0.9344], ["O", 0.3262, 0.4607, 0.9094], ["N", 0.3363, 0.7312, 0.7568], ["Ti", 0.771, 0.9369, 0.8714], ["O", 0.027, 0.0202, 0.6467], ["Ti", 0.6558, 0.4421, 0.7335], ["Ti", 0.5882, 0.2088, 0.779], ["Ti", 0.5231, 0.697, 0.8357], ["O", 0.1616, 0.1065, 0.7581], ["N", 0.3374, 0.1674, 0.9616], ["O", 0.679, 0.3439, 0.9635], ["O", 0.985, 0.3534, 0.694]]}, "structure_after_r2scan": {"lattice_angstrom": [[9.228, 5.328, 0.0], [-9.228, 5.328, 0.0], [0.0, 0.0, 44.968]], "sites_fractional": [["Si", 0.9946, 0.4974, 0.609], ["Si", 0.1642, 0.8334, 0.6101], ["Si", 0.0035, 0.0026, 0.6095], ["Si", 0.1661, 0.3333, 0.6097], ["Si", 0.3315, 0.671, 0.6106], ["Si", 0.3359, 0.169, 0.6091], ["Si", 0.4976, 0.5048, 0.6104], ["Si", 0.6639, 0.835, 0.6104], ["Si", 0.4973, 0.0003, 0.6078], ["Si", 0.6674, 0.3343, 0.6092], ["Si", 0.8278, 0.665, 0.6107], ["Si", 0.8327, 0.1661, 0.608], ["C", 0.1638, 0.666, 0.5963], ["C", 0.3316, 0.0009, 0.5953], ["C", 0.1685, 0.1679, 0.5953], ["C", 0.3312, 0.503, 0.5965], ["C", 0.4987, 0.8344, 0.5952], ["C", 0.5008, 0.3373, 0.5964], ["C", 0.6638, 0.6687, 0.596], ["C", 0.8339, 0.9994, 0.5963], ["C", 0.6657, 0.167, 0.5949], ["C", 0.8308, 0.5008, 0.5951], ["C", 0.9972, 0.833, 0.5961], ["C", 0.9995, 0.3328, 0.5952], ["Si", 0.1661, 0.6663, 0.5539], ["Si", 0.3326, 0.9999, 0.5534], ["Si", 0.1671, 0.1666, 0.5534], ["Si", 0.333, 0.5009, 0.554], ["Si", 0.4997, 0.833, 0.5535], ["Si", 0.5004, 0.3345, 0.5538], ["Si", 0.666, 0.6671, 0.5539], ["Si", 0.8333, 0.9993, 0.5537], ["Si", 0.6665, 0.1669, 0.5532], ["Si", 0.8327, 0.5002, 0.5535], ["Si", 0.9993, 0.8329, 0.5539], ["Si", 0.0001, 0.3332, 0.5534], ["C", 0.1667, 0.5, 0.5395], ["C", 0.3333, 0.8333, 0.5395], ["C", 0.1667, 1.0, 0.5395], ["C", 0.3333, 0.3333, 0.5395], ["C", 0.5, 0.6667, 0.5395], ["C", 0.5, 0.1667, 0.5395], ["C", 0.6667, 0.5, 0.5395], ["C", 0.8333, 0.8333, 0.5395], ["C", 0.6667, 1.0, 0.5395], ["C", 0.8333, 0.3333, 0.5395], ["C", 0.0, 0.6667, 0.5395], ["C", 0.0, 0.1667, 0.5395], ["Si", 0.1667, 0.5, 0.4974], ["Si", 0.3333, 0.8333, 0.4974], ["Si", 0.1667, 1.0, 0.4974], ["Si", 0.3333, 0.3333, 0.4974], ["Si", 0.5, 0.6667, 0.4974], ["Si", 0.5, 0.1667, 0.4974], ["Si", 0.6667, 0.5, 0.4974], ["Si", 0.8333, 0.8333, 0.4974], ["Si", 0.6667, 1.0, 0.4974], ["Si", 0.8333, 0.3333, 0.4974], ["Si", 0.0, 0.6667, 0.4974], ["Si", 0.0, 0.1667, 0.4974], ["C", 0.1667, 0.6667, 0.4834], ["C", 0.3333, 0.0, 0.4834], ["C", 0.1667, 0.1667, 0.4834], ["C", 0.3333, 0.5, 0.4834], ["C", 0.5, 0.8333, 0.4834], ["C", 0.5, 0.3333, 0.4834], ["C", 0.6667, 0.6667, 0.4834], ["C", 0.8333, 0.0, 0.4834], ["C", 0.6667, 0.1667, 0.4834], ["C", 0.8333, 0.5, 0.4834], ["C", 0.0, 0.8333, 0.4834], ["C", 0.0, 0.3333, 0.4834], ["Si", 0.1667, 0.6667, 0.4414], ["Si", 0.3333, 0.0, 0.4414], ["Si", 0.1667, 0.1667, 0.4414], ["Si", 0.3333, 0.5, 0.4414], ["Si", 0.5, 0.8333, 0.4414], ["Si", 0.5, 0.3333, 0.4414], ["Si", 0.6667, 0.6667, 0.4414], ["Si", 0.8333, 0.0, 0.4414], ["Si", 0.6667, 0.1667, 0.4414], ["Si", 0.8333, 0.5, 0.4414], ["Si", 0.0, 0.8333, 0.4414], ["Si", 0.0, 0.3333, 0.4414], ["C", 1.0, 0.5, 0.4276], ["C", 0.1667, 0.8333, 0.4276], ["C", 0.0, 0.0, 0.4276], ["C", 0.1667, 0.3333, 0.4276], ["C", 0.3333, 0.6667, 0.4276], ["C", 0.3333, 0.1667, 0.4276], ["C", 0.5, 0.5, 0.4276], ["C", 0.6667, 0.8333, 0.4276], ["C", 0.5, 1.0, 0.4276], ["C", 0.6667, 0.3333, 0.4276], ["C", 0.8333, 0.6667, 0.4276], ["C", 0.8333, 0.1667, 0.4276], ["Si", 1.0, 0.5, 0.3854], ["Si", 0.1667, 0.8333, 0.3854], ["Si", 0.0, 0.0, 0.3854], ["Si", 0.1667, 0.3333, 0.3854], ["Si", 0.3333, 0.6667, 0.3854], ["Si", 0.3333, 0.1667, 0.3854], ["Si", 0.5, 0.5, 0.3854], ["Si", 0.6667, 0.8333, 0.3854], ["Si", 0.5, 1.0, 0.3854], ["Si", 0.6667, 0.3333, 0.3854], ["Si", 0.8333, 0.6667, 0.3854], ["Si", 0.8333, 0.1667, 0.3854], ["C", 0.1667, 0.6667, 0.3714], ["C", 0.3333, 0.0, 0.3714], ["C", 0.1667, 0.1667, 0.3714], ["C", 0.3333, 0.5, 0.3714], ["C", 0.5, 0.8333, 0.3714], ["C", 0.5, 0.3333, 0.3714], ["C", 0.6667, 0.6667, 0.3714], ["C", 0.8333, 0.0, 0.3714], ["C", 0.6667, 0.1667, 0.3714], ["C", 0.8333, 0.5, 0.3714], ["C", 0.0, 0.8333, 0.3714], ["C", 0.0, 0.3333, 0.3714], ["H", 0.1667, 0.6667, 0.3476], ["H", 0.3333, 0.0, 0.3476], ["H", 0.1667, 0.1667, 0.3476], ["H", 0.3333, 0.5, 0.3476], ["H", 0.5, 0.8333, 0.3476], ["H", 0.5, 0.3333, 0.3476], ["H", 0.6667, 0.6667, 0.3476], ["H", 0.8333, 0.0, 0.3476], ["H", 0.6667, 0.1667, 0.3476], ["H", 0.8333, 0.5, 0.3476], ["H", 0.0, 0.8333, 0.3476], ["H", 0.0, 0.3333, 0.3476], ["Si", 0.0013, 0.4993, 0.0005], ["Si", 0.1678, 0.8313, 0.9999], ["Si", 0.0014, 0.9988, 0.9995], ["Si", 0.1669, 0.3296, 0.9999], ["Si", 0.3347, 0.665, 0.9998], ["Si", 0.3343, 0.1647, 0.9997], ["Si", 0.5016, 0.4977, 0.9998], ["Si", 0.6681, 0.8344, 0.9994], ["Si", 0.5017, 0.9995, 0.9995], ["Si", 0.6688, 0.3329, 0.0004], ["Si", 0.8317, 0.6652, 0.0007], ["Si", 0.8348, 0.1661, 0.0], ["C", 0.1677, 0.6654, 0.0141], ["C", 0.3345, 0.9982, 0.0135], ["C", 0.1675, 0.1646, 0.0141], ["C", 0.3344, 0.4978, 0.0132], ["C", 0.5013, 0.8329, 0.0133], ["C", 0.5017, 0.3319, 0.0139], ["C", 0.6656, 0.6666, 0.0138], ["C", 0.8348, 0.9998, 0.0137], ["C", 0.6681, 0.1661, 0.0137], ["C", 0.8345, 0.4996, 0.0139], ["C", 0.0007, 0.8317, 0.0135], ["C", 0.0013, 0.3325, 0.0137], ["Si", 0.1667, 0.6665, 0.056], ["Si", 0.3336, 0.9997, 0.0557], ["Si", 0.1667, 0.166, 0.0559], ["Si", 0.3335, 0.4994, 0.0556], ["Si", 0.5003, 0.8334, 0.0556], ["Si", 0.5001, 0.3329, 0.0559], ["Si", 0.666, 0.6667, 0.0559], ["Si", 0.8336, 0.0, 0.0558], ["Si", 0.6667, 0.1664, 0.0559], ["Si", 0.8335, 0.4999, 0.056], ["Si", 0.0002, 0.8332, 0.0558], ["Si", 0.0003, 0.333, 0.0559], ["C", 0.1667, 0.5, 0.0699], ["C", 0.3333, 0.8333, 0.0699], ["C", 0.1667, 1.0, 0.0699], ["C", 0.3333, 0.3333, 0.0699], ["C", 0.5, 0.6667, 0.0699], ["C", 0.5, 0.1667, 0.0699], ["C", 0.6667, 0.5, 0.0699], ["C", 0.8333, 0.8333, 0.0699], ["C", 0.6667, 1.0, 0.0699], ["C", 0.8333, 0.3333, 0.0699], ["C", 0.0, 0.6667, 0.0699], ["C", 0.0, 0.1667, 0.0699], ["Si", 0.1667, 0.5, 0.112], ["Si", 0.3333, 0.8333, 0.112], ["Si", 0.1667, 1.0, 0.112], ["Si", 0.3333, 0.3333, 0.112], ["Si", 0.5, 0.6667, 0.112], ["Si", 0.5, 0.1667, 0.112], ["Si", 0.6667, 0.5, 0.112], ["Si", 0.8333, 0.8333, 0.112], ["Si", 0.6667, 1.0, 0.112], ["Si", 0.8333, 0.3333, 0.112], ["Si", 0.0, 0.6667, 0.112], ["Si", 0.0, 0.1667, 0.112], ["C", 0.1667, 0.6667, 0.126], ["C", 0.3333, 0.0, 0.126], ["C", 0.1667, 0.1667, 0.126], ["C", 0.3333, 0.5, 0.126], ["C", 0.5, 0.8333, 0.126], ["C", 0.5, 0.3333, 0.126], ["C", 0.6667, 0.6667, 0.126], ["C", 0.8333, 0.0, 0.126], ["C", 0.6667, 0.1667, 0.126], ["C", 0.8333, 0.5, 0.126], ["C", 0.0, 0.8333, 0.126], ["C", 0.0, 0.3333, 0.126], ["Si", 0.1667, 0.6667, 0.168], ["Si", 0.3333, 0.0, 0.168], ["Si", 0.1667, 0.1667, 0.168], ["Si", 0.3333, 0.5, 0.168], ["Si", 0.5, 0.8333, 0.168], ["Si", 0.5, 0.3333, 0.168], ["Si", 0.6667, 0.6667, 0.168], ["Si", 0.8333, 0.0, 0.168], ["Si", 0.6667, 0.1667, 0.168], ["Si", 0.8333, 0.5, 0.168], ["Si", 0.0, 0.8333, 0.168], ["Si", 0.0, 0.3333, 0.168], ["C", 1.0, 0.5, 0.1819], ["C", 0.1667, 0.8333, 0.1819], ["C", 0.0, 0.0, 0.1819], ["C", 0.1667, 0.3333, 0.1819], ["C", 0.3333, 0.6667, 0.1819], ["C", 0.3333, 0.1667, 0.1819], ["C", 0.5, 0.5, 0.1819], ["C", 0.6667, 0.8333, 0.1819], ["C", 0.5, 1.0, 0.1819], ["C", 0.6667, 0.3333, 0.1819], ["C", 0.8333, 0.6667, 0.1819], ["C", 0.8333, 0.1667, 0.1819], ["Si", 1.0, 0.5, 0.224], ["Si", 0.1667, 0.8333, 0.224], ["Si", 0.0, 0.0, 0.224], ["Si", 0.1667, 0.3333, 0.224], ["Si", 0.3333, 0.6667, 0.224], ["Si", 0.3333, 0.1667, 0.224], ["Si", 0.5, 0.5, 0.224], ["Si", 0.6667, 0.8333, 0.224], ["Si", 0.5, 1.0, 0.224], ["Si", 0.6667, 0.3333, 0.224], ["Si", 0.8333, 0.6667, 0.224], ["Si", 0.8333, 0.1667, 0.224], ["C", 0.1667, 0.6667, 0.238], ["C", 0.3333, 0.0, 0.238], ["C", 0.1667, 0.1667, 0.238], ["C", 0.3333, 0.5, 0.238], ["C", 0.5, 0.8333, 0.238], ["C", 0.5, 0.3333, 0.238], ["C", 0.6667, 0.6667, 0.238], ["C", 0.8333, 0.0, 0.238], ["C", 0.6667, 0.1667, 0.238], ["C", 0.8333, 0.5, 0.238], ["C", 0.0, 0.8333, 0.238], ["C", 0.0, 0.3333, 0.238], ["H", 0.1667, 0.6667, 0.2618], ["H", 0.3333, 0.0, 0.2618], ["H", 0.1667, 0.1667, 0.2618], ["H", 0.3333, 0.5, 0.2618], ["H", 0.5, 0.8333, 0.2618], ["H", 0.5, 0.3333, 0.2618], ["H", 0.6667, 0.6667, 0.2618], ["H", 0.8333, 0.0, 0.2618], ["H", 0.6667, 0.1667, 0.2618], ["H", 0.8333, 0.5, 0.2618], ["H", 0.0, 0.8333, 0.2618], ["H", 0.0, 0.3333, 0.2618], ["O", 0.3025, 0.5188, 0.6983], ["O", 0.6693, 0.3266, 0.646], ["O", 0.9345, 0.9275, 0.863], ["Ga", 0.3345, 0.3347, 0.9415], ["N", 0.4991, 0.3227, 0.7639], ["O", 0.8131, 0.6624, 0.9644], ["O", 0.6092, 0.649, 0.6969], ["O", 0.9884, 0.3169, 0.9169], ["Ga", 0.8425, 0.3357, 0.9375], ["O", 0.7301, 0.3079, 0.746], ["Ti", 0.4895, 0.1568, 0.9344], ["N", 0.8192, 0.9803, 0.9149], ["Ga", 0.1767, 0.6647, 0.9463], ["O", 0.8392, 0.1714, 0.9631], ["Ga", 0.6711, 0.5365, 0.6738], ["O", 0.0048, 0.5021, 0.9634], ["Ga", 0.9893, 0.6576, 0.8985], ["O", 0.6773, 0.6946, 0.8598], ["O", 0.0023, 0.8246, 0.9171], ["Ti", 0.2956, 0.8304, 0.6746], ["O", 0.1825, 0.7169, 0.7029], ["N", 0.5468, 0.3498, 0.6972], ["O", 0.3424, 0.9226, 0.8578], ["O", 0.6707, 0.1568, 0.6883], ["N", 0.1617, 0.8339, 0.6483], ["O", 0.3281, 0.6636, 0.9637], ["Ti", 0.494, 0.864, 0.7404], ["O", 0.8472, 0.7816, 0.8056], ["N", 0.1683, 0.6453, 0.9037], ["N", 0.4769, 0.1897, 0.8147], ["O", 0.3723, 0.6634, 0.8562], ["O", 0.833, 0.4932, 0.9173], ["Ti", 0.902, 0.7133, 0.7308], ["Ga", 0.3701, 0.5617, 0.7695], ["Ga", 0.1879, 0.1826, 0.6649], ["O", 0.7047, 0.4902, 0.8199], ["O", 0.2656, 0.3845, 0.7529], ["O", 0.8999, 0.8789, 0.7548], ["Ga", 0.7872, 0.0623, 0.8152], ["O", 0.1692, 0.8246, 0.963], ["Ti", 0.8502, 0.318, 0.669], ["O", 0.7228, 0.605, 0.7518], ["O", 0.8217, 0.158, 0.645], ["O", 0.5039, 0.4855, 0.963], ["Ti", 0.4678, 0.6466, 0.6768], ["Ti", 0.3044, 0.3318, 0.8742], ["O", 0.826, 0.5553, 0.7061], ["Ga", 0.8828, 0.2729, 0.7577], ["Ti", 0.5042, 0.181, 0.6759], ["Ti", 0.3134, 0.0434, 0.8357], ["O", 0.1672, 0.3206, 0.6455], ["N", 0.7595, 0.1826, 0.7906], ["Ga", 0.9904, 0.8219, 0.6635], ["Ga", 0.6981, 0.7336, 0.7754], ["O", 0.8446, 0.1026, 0.8574], ["N", 0.8225, 0.6667, 0.6485], ["Ga", 0.1497, 0.4523, 0.8952], ["Ti", 0.8373, 0.8299, 0.9371], ["Ga", 0.6361, 0.9885, 0.6675], ["Ti", 0.0052, 0.1563, 0.9343], ["O", 0.5126, 0.0083, 0.9627], ["Ti", 0.6459, 0.9809, 0.9325], ["Ti", 0.8123, 0.6647, 0.8385], ["Ti", 0.1475, 0.3698, 0.7157], ["Ti", 0.0366, 0.1264, 0.8487], ["N", 0.1433, 0.3325, 0.8621], ["N", 0.1872, 0.2038, 0.7064], ["O", 0.1627, 0.9386, 0.8106], ["O", 0.9478, 0.6581, 0.8597], ["O", 0.6785, 0.8468, 0.9625], ["O", 0.2324, 0.144, 0.8559], ["N", 0.9855, 0.0878, 0.8089], ["O", 0.9808, 0.8758, 0.7026], ["O", 0.3444, 0.1762, 0.6464], ["Ga", 0.3488, 0.7884, 0.8817], ["O", 0.6469, 0.8783, 0.8322], ["O", 0.5134, 0.335, 0.9175], ["O", 0.0313, 0.7092, 0.7546], ["O", 0.1656, 0.3154, 0.9633], ["O", 0.6348, 0.8495, 0.7573], ["O", 0.6517, 0.8431, 0.6474], ["O", 0.4986, 0.84, 0.6955], ["O", 0.4404, 0.4352, 0.8437], ["O", 0.5232, 0.8705, 0.9043], ["O", 0.338, 0.019, 0.9151], ["O", 0.6689, 0.1646, 0.9202], ["Ti", 0.0266, 0.9561, 0.7901], ["O", 0.3406, 0.6916, 0.6473], ["Ti", 0.0176, 0.0423, 0.7284], ["Ti", 0.1691, 0.0035, 0.9336], ["N", 0.1556, 0.1545, 0.9144], ["O", 0.5, 0.5212, 0.6472], ["O", 0.3692, 0.0183, 0.6934], ["O", 0.4918, 0.001, 0.6448], ["O", 0.9434, 0.1559, 0.7372], ["Ti", 0.5169, 0.3868, 0.8097], ["Ga", 0.1493, 0.6435, 0.7413], ["Ga", 0.3214, 0.2486, 0.7423], ["O", 0.7019, 0.6622, 0.9157], ["O", 0.4826, 0.0147, 0.7582], ["O", 0.0549, 0.4406, 0.746], ["O", 0.9699, 0.4677, 0.6447], ["N", 0.0003, 0.9947, 0.9608], ["N", 0.5168, 0.5962, 0.796], ["Ti", 0.6724, 0.5053, 0.9348], ["O", 0.3213, 0.4453, 0.9092], ["N", 0.3346, 0.7021, 0.7561], ["Ti", 0.7673, 0.9131, 0.8719], ["O", 0.0254, 0.0094, 0.6468], ["Ti", 0.6503, 0.416, 0.7334], ["Ti", 0.5821, 0.1797, 0.7782], ["Ti", 0.5186, 0.6694, 0.8362], ["O", 0.1568, 0.0781, 0.7582], ["N", 0.336, 0.1637, 0.9613], ["O", 0.6778, 0.3381, 0.9633], ["O", 0.9861, 0.3326, 0.693]]}, "definitions": "The barrier for holes is the channel's valence edge less the insulator's, and that for electrons is the insulator's conduction edge less the channel's. By our own rule, the glass's valence edge passes over one filled level for every 20 anions, which in oxides usually puts it 0.2 to 0.7 eV under the highest, and with nitrogen can put it further. Its conduction edge passes over up to as many empty levels that are spread over fewer than ten atoms.", "run_times": ["r²SCAN and HSE06 on the channel's crystal (8 atoms): 8 s on 16 vCPUs (Intel Xeon).", "melt, quench and vibrations of the glass with PET-MAD, 6 runs (113 atoms): 3,117 to 3,287 s each on 4 vCPUs (AMD EPYC).", "r²SCAN relaxation of the glass in the DFT code, 6 runs (113 atoms): 217 to 838 s each on 16 vCPUs (AMD EPYC, Intel Xeon).", "levels of the glass in the DFT code, once with HSE06 and twice with dielectric-dependent PBE0, 6 runs (113 atoms): 338 to 875 s each on 16 vCPUs (AMD EPYC, Intel Xeon).", "melt and quench of the insulator on the channel with PET-MAD, 10 runs (284 atoms): 947 to 1,923 s each on 16 vCPUs (AMD EPYC).", "r²SCAN relaxation of the stack in the DFT code, 10 runs (380 atoms): 244 to 618 s each on 16 vCPUs (Intel Xeon)."]}